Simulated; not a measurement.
{"formula": "Ba4Sc3UO12", "space_group": "Im-3m", "property": "optical response and colour of a metal", "method": {"name": "r²SCAN", "program": "dft", "known_error": "In our tests on 21 metals, its reflectance near 633 nm missed the measured one by 4 percentage points in the median, but by 19 to 28 in copper, TiN and AuAl₂, and in an earlier test by 38 in VN."}, "notes": ["The spectrum is that of independent particles, without local fields or spin–orbit coupling. The free electrons' damping isn't calculated, but taken as 0.1 eV. The transitions between bands are smeared by 0.1 eV, and their lifetimes, which would smooth peaks and dips, are left out.", "A reflectance is a flat surface's at normal incidence, and the colour is that of its mirror reflection in daylight. They and ε are means over polarisations. The film is free-standing and has that mean ε, and the sunlight is AM1.5G. The sphere is far smaller than the wavelength, and a value for a range is a mean over photon energy.", "These are the figures of the magnetic order that is given, and can change much with that order. The plasma energy and colour can be far off if the moments are false. Correlation, which makes the electrons of a narrow f band heavier, is left out, so the real plasma energies are probably lower. r²SCAN misplaces the f levels of uranium, so the transitions from or to them are unreliable.", "The lowest plasmon is taken as the first energy at which ε₁ rises through zero with an ε₂ under 2, or under 5 if that zero is sharp. The strongest peak of energy loss can lie far higher. Over 8 eV ε₁ often grazes zero, so the plasmon can be many eV wide, and another zero could have counted. Its energy hasn't been tested against measurement.", "The remaining notes are on the crystal's structure and ground state.", "Without a U, r²SCAN can turn an insulating oxide or halide with moments into a metal.", "r²SCAN can give a metal moments that are too large, or that the real one lacks, and can choose the wrong order."], "caution": "The crystal's structure or ground state is in some doubt; see the notes after the results.", "values": {"unscreened_plasma_energy_of_free_electrons_eV": 0.74, "lowest_plasmon_eV": 12.52, "interband_onset_eV": null, "reflectance_percent": {"450 nm": 15, "550 nm": 13, "633 nm": 11, "650 nm": 12}, "permittivity_at_633_nm": {"ε1": 4.0, "ε2": 0.46}, "interband_ε2": {"0.5 eV": 2.9, "0.75 eV": 5.1, "1 eV": 1.2, "1.25 eV": 0.68, "1.5 eV": 1.0, "2 eV": 0.4, "3 eV": 1.3, "5 eV": 1.2}, "colour_CIELAB": {"L*": 42, "a*": -2, "b*": -6, "C*": 7}, "sunlight_absorbed_by_an_opaque_piece_percent": 87, "daylight_through_a_10_nm_film_percent": 95, "absorption_of_a_small_sphere_in_water_um2_per_um3": {"400 to 700 nm": 2.1, "700 to 1350 nm": 2.7}, "mean_interband_ε2_from_800_to_2500_nm": 2.2}, "structure": {"cell": {"a": 8.409}, "sites": [["Ba", "8c", 0.25, 0.25, 0.25], ["Sc", "6b", 0, 0.5, 0.5], ["U", "2a", 0, 0, 0], ["O", "12d", 0.25, 0, 0.5], ["O", "12e", 0.2453, 0, 0]], "relaxed_in": "r²SCAN", "starting_structure": "a calculated one from the Alexandria database"}, "ground_state": {"method": "r²SCAN", "program": "dft", "energy_above_hull_meV_per_atom": 50, "magnetic_order": "ferromagnetic"}, "notes_on_the_results": {"notes": ["The mean ε₁ first rises through zero at 0.36 eV, but with an ε₂ of 4.7 that is too damped to count as a plasmon. With such a loss a zero counts only if its width is under a fifth of its energy, and this one's width is 0.26 eV, which depends on the assumed damping. The lowest zero that is sharp, or has little loss, is the plasmon at 12.52 eV.", "Up to 8 eV, the mean ε₂ of the transitions between bands has local peaks of 5.9 at 0.7 eV, 1.3 at 2.9 eV, 1.1 at 3.6 eV and 2.5 at 4.6 eV. It is already over 1 at 0.3 eV, the lowest energy that is looked at, so no onset is given. But it falls under 1 higher up. Counting only energies below 5 eV, it stays there longest from 1.51 eV, and that stretch ends at 2.85 eV. A clear window, in which it stays under 1 just above the plasmon, is looked for only where the plasmon lies under 5 eV.", "Between 0.5 and 5 eV, a small sphere of it in water absorbs with its most prominent peak at 4.64 eV, where its cross-section for each volume is 16 μm² per μm³ and ε is 4.9 + 2.4i. The sphere's plasmon needs ε₁ near −3.5 and a small ε₂.", "The remaining notes are on the crystal's structure and ground state.", "The ground state's Fermi level lies less than 0.1 eV below a gap of about 1.5 eV, with 1 hole between them for every 20 atoms. A functional without exact exchange, or a high symmetry, can spread out a carrier that the real crystal traps."]}, "run_times": {"this_property": ["r²SCAN single point with independent-particle optics (20 atoms, 7×7×7 k-mesh, 138 empty bands, k·p interpolation between the k-points, spin-polarised): 13 min on 16 vCPUs (Intel Xeon)."]}}